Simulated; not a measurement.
{"formula": "RbAuScTe3", "space_group": "P2_1/m", "property": "plasma frequency and Fermi velocity", "method": {"name": "r²SCAN+rVV10", "program": "The DFT code and BoltzTraP2 26.3.1", "known_error": "In our tests on 28 metals, its plasma frequencies missed the measured ones by 13% in the median and were mostly too high, most of all in the magnets Fe and FeSn, at 1.7 and 2.6 times the measured."}, "notes": ["BoltzTraP2 interpolated the bands from 1114 irreducible k-points. The sums over the Fermi surface are at 300 K, without spin–orbit coupling. The plasma frequency is Drude's, unscreened. All electrons are taken to have one mean free path λ, which isn't calculated. Correlations that make electrons heavier are left out."], "structure": {"cell": {"a": 9.559, "b": 4.138, "c": 10.559, "beta": 113.06}, "sites": [["Rb", "2e", 0.2173, 0.25, 0.2569], ["Au", "2e", 0.0767, 0.25, 0.6036], ["Sc", "2e", 0.6781, 0.25, 0.149], ["Te", "2e", 0.1191, 0.25, 0.8737], ["Te", "2e", 0.5384, 0.25, 0.8472], ["Te", "2e", 0.7556, 0.25, 0.4455]], "relaxed_in": "r²SCAN+rVV10", "starting_structure": "a calculated one from the Alexandria database"}, "values": {"plasma_frequency_eV": 2.3, "rms_fermi_velocity_1e5_m_per_s": 4.79, "resistivity_times_mean_free_path_1e-16_ohm_m2": 46.4, "lowest_plasma_frequency_eV": 0.25, "highest_plasma_frequency_eV": 3.02, "resistivity_times_mean_free_path_along_best_axis_1e-16_ohm_m2": 26.0, "resistivity_times_mean_free_path_along_worst_axis_1e-16_ohm_m2": null}, "ground_state": {"method": "r²SCAN+rVV10", "program": "dft", "energy_above_hull_meV_per_atom": 56, "magnetic_order": "none"}, "notes_on_the_results": {"notes": ["The plasma frequency is 3.02 eV along b, 2.57 along [101] and 0.25 at 6° from [10−1], with a root mean square of 2.30. On their own k-mesh, these sums have 0.28 states per eV and atom at the Fermi level.", "The resistivity times λ is 26.0 × 10⁻¹⁶ Ω m² along b, 38.6 along [101] and 3600 at 6° from [10−1], with a harmonic mean of 46.4. A product of over 999 isn't given as a value, since it is only rough, and the k-mesh's noise can make it far too low."]}, "run_times": {"this_property": ["r²SCAN+rVV10 single point with band energies, 7 runs (12 atoms, 120 k-points): from 10 s (bands at 65 k-points) to 82 s (bands at 320 k-points) on 16 vCPUs, summing to 4.0 min.", "BoltzTraP2, band interpolation and Boltzmann transport, 4 runs (12 atoms, 6 bands): from 2 s (160 irreducible k-points) to 6 s (1,114 irreducible k-points) on 4 vCPUs (AMD EPYC), summing to 13 s.", "Together these used 64 vCPU-minutes."]}}